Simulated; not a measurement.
{"formula": "Y3RuO7", "space_group": "C222_1", "property": "core-level binding energy in X-ray photoemission", "of": {"line": "O 1s"}, "method": {"name": "HSE06 without the valence electrons' spin–orbit coupling, with a core electron taken out of one atom in a supercell of 88 atoms, and the valence electrons relaxed (ΔSCF)", "program": "dft", "known_error": "In our tests without moments, this calculation in HSE06 missed 25 measured lines of B to Ti by 0.45 eV on average, mostly on the low side."}, "notes": ["The spins were started in the crystal's antiferromagnetic order.", "Counted from the valence band's top, an energy tells as much of that top as of the atom's charge, and a spectrum that is counted from the Fermi level would lie higher.", "The sites of O are numbered as the structure lists them, and a value without a site is the mean over its atoms.", "The energies are the calculation's own, with no measured line to set their scale. In the supercell, the DFT code's search for a lower state of the electrons was off. Satellites, vibrations and surfaces are left out.", "The remaining notes are on the crystal's structure and ground state.", "r²SCAN can choose the wrong magnetic order, or give one to a crystal that really has none."], "caution": "The crystal's structure or ground state is in some doubt; see the notes after the results.", "values": {"binding_energy_from_the_valence_band_top_eV": 526.38, "binding_energy_from_the_valence_band_top_by_site_eV": {"O1": 526.24, "O2": 527.26, "O3": 525.76, "O4": 526.31, "O5": 526.38}, "counted_from": "the valence band's top"}, "structure": {"cell": {"a": 7.414, "b": 10.412, "c": 7.361}, "sites": [["Y", "4a", 0.0211, 0, 0], ["Y", "8c", 0.2329, 0.2682, 0.7542], ["Ru", "4a", 0.5002, 0, 0], ["O", "4b", 0, 0.1301, 0.25], ["O", "4b", 0, 0.5664, 0.25], ["O", "4b", 0, 0.8622, 0.25], ["O", "8c", 0.1871, 0.3752, 0.0341], ["O", "8c", 0.2, 0.3773, 0.4739]], "relaxed_in": "r²SCAN", "starting_structure": "a calculated one from the Alexandria database"}, "ground_state": {"method": "r²SCAN", "program": "dft", "energy_above_hull_meV_per_atom": 0, "magnetic_order": "antiferromagnetic"}, "notes_on_the_results": {"notes": ["The same calculation in plain r²SCAN gives a mean of 528.00 eV. Part of that difference is the core's own, and alike in all of the element's crystals.", "The hole leaves the supercell charged. The DFT code adds 0.32 eV for its periodic images, with the electrons' permittivity of 6.2 to 6.3 that it gives in PBEsol+U.", "The remaining notes are on the crystal's structure and ground state.", "Without a U, the gap in r²SCAN of a compound with moments on an open d shell can be several times too narrow.", "The ground state leaves out spin–orbit coupling, which is strong on Ru, and can change or remove the moments, and with them the order and any gap."]}, "run_times": {"this_property": ["HSE06 single point (22 atoms, 36 k-points, spin-polarised): 1.7 min on 16 vCPUs (AMD EPYC).", "PBEsol+U DFPT permittivity and Born charges with their ground state (22 atoms, 128 k-points, 512-point k-mesh for the field's response in a reduced basis, spin-polarised): 5.8 min on 32 vCPUs (AMD EPYC).", "pydefect, image-charge correction: 2 s on 4 vCPUs (AMD EPYC).", "HSE06 ΔSCF core-level binding energy from a ground state and a core-hole run, 5 runs (88 atoms, 9 k-points, spin-polarised): 55 to 84 min each on 32 vCPUs (Intel Xeon), summing to 6.1 h.", "r²SCAN single point (22 atoms, 36 k-points, spin-polarised): 23 s on 4 vCPUs (AMD EPYC).", "r²SCAN ΔSCF core-level binding energy from a ground state and a core-hole run, 5 runs (88 atoms, 9 k-points, spin-polarised): 4.0 to 4.5 min each on 16 vCPUs (AMD EPYC), summing to 21 min.", "Together these used 204 vCPU-hours."]}}